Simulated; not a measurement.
{"subject": "a clean grain boundary", "material": "Cu (fcc)", "boundary": "Σ67 (337)[1-10] symmetric tilt boundary", "method": "Plane-wave PAW DFT in our DFT code, at 0 K, without vibrations or spin–orbit coupling. The cell is a periodic bicrystal of 54 atoms, with two equivalent boundaries about 12 Å apart. r²SCAN relaxed its atoms (to 0.01 eV/Å, from a shaken start in place of the program's test for saddles) and its third vector, with the other two held at r²SCAN's bulk lattice. The boundary's energy is the bicrystal's excess over the perfect crystal, on the same k-points in the plane. The work of separation is the energy to part one boundary into two faces in the same repeat, so it has no plastic work and no larger reconstruction. The faces are as the cut leaves them, and may keep part of the boundary. r²SCAN relaxed the faces on a coarser mesh, and their energy is on the bicrystal's. The values in PBEsol and RPBE are single points on r²SCAN's structures, scaled evenly to each method's own bulk volume. The bicrystal's mesh has 333 k-points, a Gaussian smearing of 0.15 eV is extrapolated to none, and the smooth cutoff's middle is 450 eV in r²SCAN, 450 eV in PBEsol and 450 eV in RPBE. The search for lower electronic states was on for these energies.", "search": "Potentials only proposed the structures. 8,478 trials, many with annealing, varied the grains' slide and the boundary's number of atoms, in repeats of up to 2 coincidence cells. Most ran on the learned potential NEP89, and the learned potential PET-MAD ranked the best. The first two searches, which were independent, did not end on the same energy. r²SCAN relaxed 4 candidates, and this is the lowest that ended soundly, or the simplest within 0.003 J/m² plus 0.7% of it. The cut is the weakest that the potential found among 43 flat and wavy ones, with the two weakest compared in r²SCAN.", "lab_check": "This sort missed its lab check, of clean boundaries in metals. The median of three of our higher-energy boundaries stood for a polycrystal. The energies were measured hot, and ours are at 0 K. Works of separation are unchecked.", "our_tests": "These are of samples from all our crystals. Of 62 boundaries searched again, about three times as long and from other seeds, 4 fell by 3 to 5% in energy and no other by over 1%. In 30, grains 1.7 times as thick changed the energy by 1.3% on average (at most 6.5%), and the excess volume by 0.03 Å (10% of its mean). Relaxing 13 again, with no symmetry and the program's own tolerances and test for saddles, left 12 within 0.5%, while one grain of the other transformed. On six, VASP's r²SCAN was within 3% of our DFT code's in the work of separation, and in the energy within 4%, or 0.003 J/m² for a twin of 0.02.", "doubts": ["Some of these results are doubtful; see the notes after them."], "geometry": {"relation": "The upper grain is the lower one turned by 180° about the boundary's normal.", "disorientation_deg": 60.5, "lower_grain's_directions": {"x": "[1-10]", "y": "[77-6]"}, "r²SCAN_lattice_constants_A": [3.576, 3.576, 3.576], "in_series": ["symmetric tilt about [1-10], at 62.4° (the tilt angle, which is 0° on (001))"]}, "boundary_energy_J_m2": {"r²SCAN": 0.664, "PBEsol": 0.685, "RPBE": 0.536}, "work_of_separation_J_m2": {"r²SCAN": 3.01, "PBEsol": 3.17, "RPBE": 2.12}, "agreement": "The methods agree on the sign of the boundary's energy, and span 22% of r²SCAN's value. The methods agree on the sign of the work of separation, and span 35% of r²SCAN's value.", "r²SCAN_form": {"about": "A bond joins atoms within 3.05 Å. An atom is disturbed if its nearest shells, of twelve or more atoms, lie, as a root mean square, over a tenth of the shortest bond from their places in either grain. A hole's radius is the distance from its middle to the nearest nucleus. Counts are for one boundary.", "excess_volume_A3_per_A2": 0.12, "repeat_in_coincidence_cells": 1, "repeat's_area_A2": 26.2, "the_boundary's_plane_is": "no mirror or glide plane", "disturbed_atoms_per_nm2": 45.9, "net_bonds_missing_per_nm2": 7.6, "bonds_cut_in_separation_per_nm2": 65.0, "shortest_distances_A": {"bicrystal": {"Cu–Cu": 2.36}, "bulk": {"Cu–Cu": 2.53}}, "roomiest_hole's_radius_A": {"bicrystal": 1.92, "bulk": 1.79}}, "r²SCAN_sites": {"about": "The 12 most disturbed of the boundary's unlike sites, and then the bulk's.", "columns": ["element", "height_over_the_boundary_A", "in_each_repeat", "bonds", "shortest_bond_A", "mean_bond_A", "voronoi_volume_A3", "bader_charge_e"], "rows": [["Cu", -0.79, 1, 12, 2.53, 2.56, 12.0, 0.01], ["Cu", -0.6, 1, 11, 2.46, 2.5, 11.6, -0.01], ["Cu", 0.3, 1, 11, 2.43, 2.53, 12.0, 0.0], ["Cu", 1.47, 1, 12, 2.42, 2.51, 11.0, -0.03], ["Cu", 0.45, 1, 11, 2.36, 2.5, 11.5, 0.0], ["Cu", 1.32, 1, 12, 2.43, 2.58, 12.0, 0.02], ["Cu", -1.9, 1, 11, 2.36, 2.51, 11.6, 0.0], ["Cu", -2.12, 1, 11, 2.43, 2.52, 11.8, -0.01], ["Cu", -1.12, 1, 13, 2.51, 2.62, 12.2, 0.02], ["Cu", 3.5, 1, 11, 2.42, 2.47, 11.0, -0.03], ["Cu", 3.69, 1, 13, 2.46, 2.63, 12.2, 0.03], ["Cu", 1.39, 1, 12, 2.49, 2.53, 11.4, -0.01], ["Cu", "bulk", null, 12, 2.53, 2.53, 11.4, 0.0]]}, "r²SCAN_other_forms": [{"repeat_in_coincidence_cells": 1, "boundary_energy_J_m2": 0.671, "excess_volume_A3_per_A2": 0.12}, {"repeat_in_coincidence_cells": 1, "boundary_energy_J_m2": 0.675, "excess_volume_A3_per_A2": 0.1}], "r²SCAN_structure": {"about": "The relaxed bicrystal, in Cartesian Å. One boundary lies at z = 11.92, and the other at about 0.", "cell": [[2.528, 0.0, 0.0], [-1.264, 10.348, 0.0], [0.0, 0.0, 23.838]], "atoms": ["Cu 0.00 2.64 0.30", "Cu 0.00 8.83 0.45", "Cu 0.00 4.84 1.32", "Cu 1.26 0.79 1.39", "Cu 1.26 6.94 1.47", "Cu 1.26 9.27 2.52", "Cu 1.26 3.04 2.53", "Cu 0.00 7.35 3.50", "Cu 0.00 1.15 3.58", "Cu 1.26 5.25 3.69", "Cu 0.00 9.57 4.63", "Cu 0.00 3.37 4.77", "Cu 1.26 7.58 5.54", "Cu 1.26 1.41 5.75", "Cu 0.00 5.54 6.08", "Cu 1.26 9.76 6.77", "Cu 1.26 3.59 7.00", "Cu 0.00 7.73 7.64", "Cu 0.00 1.58 7.90", "Cu 1.26 5.74 8.42", "Cu 0.00 9.90 8.92", "Cu 0.00 3.75 9.19", "Cu 1.26 7.89 9.80", "Cu 1.26 1.72 10.02", "Cu 0.00 5.93 10.80", "Cu 1.26 10.04 11.13", "Cu 1.26 3.83 11.32", "Cu 1.26 7.71 12.22", "Cu 1.26 1.51 12.37", "Cu 1.26 5.51 13.24", "Cu 0.00 9.56 13.31", "Cu 0.00 3.41 13.39", "Cu 0.00 1.08 14.44", "Cu 0.00 7.31 14.45", "Cu 1.26 3.00 15.42", "Cu 1.26 9.20 15.50", "Cu 0.00 5.10 15.61", "Cu 1.26 0.78 16.55", "Cu 1.26 6.98 16.69", "Cu 0.00 2.76 17.46", "Cu 0.00 8.94 17.67", "Cu 1.26 4.81 18.00", "Cu 0.00 0.59 18.69", "Cu 0.00 6.76 18.92", "Cu 1.26 2.61 19.56", "Cu 1.26 8.76 19.82", "Cu 0.00 4.61 20.34", "Cu 1.26 0.45 20.84", "Cu 1.26 6.60 21.11", "Cu 0.00 2.46 21.72", "Cu 0.00 8.63 21.94", "Cu 1.26 4.42 22.72", "Cu 0.00 0.31 23.05", "Cu 0.00 6.52 23.24"]}, "notes_on_the_results": {"doubts": ["Few or none of the search's random starts led straight to this form, so a lower one may well exist.", "A lower candidate was set aside, since its grains had distorted to their middles or its relaxation hadn't ended.", "With all its atoms free, the cleaved cell's thin grains or its second boundary changed, and r²SCAN's work of separation was 2.73 J/m². So the half of it around that boundary was held, which can leave the work a few per cent high.", "On the final mesh the cleaved cell has a force of 0.7 eV/Å left, counting its held atoms.", "The grains are distorted even in their middles (an atom's neighbours lie up to 0.23 Å from their places), so the two boundaries interact. ", "Its other forms may differ from it only in their grains' thickness."]}, "run_times": ["search for the boundary's low forms, on the learned potential NEP89 (in LAMMPS) and the learned potential PET-MAD, 4 runs: 754 to 1,168 s each on 16 vCPUs (AMD EPYC).", "r²SCAN relaxation of the bulk, in our DFT code (1 atoms): 13 s on 16 vCPUs (AMD EPYC).", "r²SCAN relaxation of one form of the boundary, with single points of it and of the perfect crystal, in our DFT code, 4 runs (54 to 58 atoms): 151 to 310 s each on 16 vCPUs (AMD EPYC).", "r²SCAN single points of the bicrystal and the perfect crystal, in our DFT code, in which at least one calculation stopped for want of memory: 540 s on 16 vCPUs (AMD EPYC).", "r²SCAN single points of the bicrystal and the perfect crystal, in our DFT code (54 atoms): 544 s on 32 vCPUs (AMD EPYC).", "search for the weakest cut, on the learned potential PET-MAD, 2 runs (54 atoms): 69 to 75 s each on 16 vCPUs (AMD EPYC).", "r²SCAN relaxation and single point of the cleaved cell, in our DFT code, 4 runs (54 atoms): 684 to 1,042 s each on 16 vCPUs (AMD EPYC).", "PBEsol relaxation of the bulk, in our DFT code (1 atoms): 12 s on 16 vCPUs (AMD EPYC).", "PBEsol single points of the bicrystal and the perfect crystal, in our DFT code (54 atoms): 412 s on 16 vCPUs (AMD EPYC).", "PBEsol single point of the cleaved cell, in our DFT code (54 atoms): 559 s on 16 vCPUs (AMD EPYC).", "RPBE relaxation of the bulk, in our DFT code (1 atoms): 13 s on 16 vCPUs (AMD EPYC).", "RPBE single points of the bicrystal and the perfect crystal, in our DFT code, in which at least one calculation stopped for want of memory: 292 s on 16 vCPUs (AMD EPYC).", "RPBE single points of the bicrystal and the perfect crystal, in our DFT code (54 atoms): 236 s on 32 vCPUs (AMD EPYC).", "RPBE single point of the cleaved cell, in our DFT code (54 atoms): 505 s on 16 vCPUs (AMD EPYC).", "r²SCAN single points of the bicrystal and the perfect crystal, in our DFT code, 2 runs (56 to 58 atoms): 1,040 to 1,318 s each on 16 vCPUs (AMD EPYC)."]}